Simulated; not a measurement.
{"formula": "InGe2TaO8", "space_group": "I-4m2", "property": "orbital make-up of the electronic states", "method": {"name": "r²SCAN, with Löwdin's projections of the states", "program": "our DFT code", "known_error": "In our tests on 61 crystals, our DFT code and VASP agreed within 0.05 eV on a centre and 1 point on a share nine times in ten, but another choice of orbitals often changes a share by 10 to 60% of itself, and typically moves a centre by 0.1 eV, or by 0.3 for an early metal's d and 0.7 for a metal's p."}, "notes": ["Our DFT code projects the states on free atoms' orbitals, made orthogonal by Löwdin's method, and our own script averages over energy, so counts and shares are approximate.", "A shell's centre is the mean energy of the middle 80% of its filled states, over all its element's atoms, and its marks are the means around their 10% and 90% points. Its count includes its share of the bonds, so a formally empty shell has one too.", "What a shell has below the lowest energy that is counted, as in the 2s bands of N, O and F, is left out, so its count can be short.", "Energies are from the valence-band top, and states are counted down to −12 eV, or −17 for In 5s and Ge 4s. A shell may have gaps between its marks, so its centre is a mean and needn't be a level. Weight in a distant band can pull a mark far out, and the centre too.", "The shares of the highest filled and the lowest empty state are means over any states that are degenerate with them. Those within 0.3 eV can differ, since a flatter band nearby can outweigh that state.", "The rest of the states lies in shells that aren't named, such as most elements' outer s, or in no orbital, as between the atoms. Most metals' empty p shells aren't projected on, so their neighbours' counts and shares take in part of that weight.", "These states are calculated without spin–orbit coupling, which would split In 5p and Ta 5d.", "The remaining notes are on the crystal's structure and ground state.", "In a wide-gap oxide of Ti, V, Nb, Ta, Mo or W, the gap in r²SCAN is typically 0 to 15% below the measured edge of absorption, by our tests."], "structure": {"cell": {"a": 6.61, "c": 6.259}, "sites": [["In", "2a", 0, 0, 0], ["Ge", "2b", 0, 0, 0.5], ["Ge", "2c", 0, 0.5, 0.25], ["Ta", "2d", 0, 0.5, 0.75], ["O", "8i", 0.199, 0, 0.317], ["O", "8i", 0.3191, 0, 0.9537]], "relaxed_in": "r²SCAN", "starting_structure": "a calculated one from the Alexandria database"}, "values": {"filled_shells": {"In 5s": {"electrons_per_atom": 0.5, "centre_eV": -4.91, "lower_mark_eV": -7.0, "upper_mark_eV": -2.1}, "In 5p": {"electrons_per_atom": 0.7, "centre_eV": -3.28, "lower_mark_eV": -5.6, "upper_mark_eV": -1.0}, "Ge 4s": {"electrons_per_atom": 0.5, "centre_eV": -6.93, "lower_mark_eV": -7.9, "upper_mark_eV": -4.0}, "Ge 4p": {"electrons_per_atom": 0.9, "centre_eV": -3.86, "lower_mark_eV": -5.6, "upper_mark_eV": -1.6}, "Ta 5d": {"electrons_per_atom": 2.3, "centre_eV": -3.63, "lower_mark_eV": -6.0, "upper_mark_eV": -1.6}, "O 2p": {"electrons_per_atom": 5.0, "centre_eV": -2.28, "lower_mark_eV": -5.6, "upper_mark_eV": -0.3}}, "shares_within_0.3_eV_of_the_valence_band_top_percent": {"O 2p": 97, "the rest": 2}, "shares_within_0.3_eV_of_the_conduction_band_bottom_percent": {"Ta 5d": 56, "O 2p": 13, "Ge 4p": 8, "Ge 4s": 5, "In 5s": 4, "In 5p": 3, "the rest": 11}, "shares_of_the_highest_filled_state_percent": {"O 2p": 99, "the rest": 1}, "shares_of_the_lowest_empty_state_percent": {"In 5s": 27, "Ge 4s": 24, "O 2p": 9, "the rest": 39}}, "ground_state": {"method": "r²SCAN", "program": "our DFT code", "energy_above_hull_meV_per_atom": 92, "magnetic_order": "none"}, "run_times": {"this_property": ["Our DFT code, r²SCAN single point with density of states (12 atoms, 6×6×6 k-mesh, 12×12×12 k-mesh for the density of states): 18 s on 16 vCPUs (AMD EPYC)."]}}